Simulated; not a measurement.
{"formula": "Cu2ZnSiSe3S", "space_group": "Cm", "property": "refractive index and optical absorption", "method": {"name": "r²SCAN by independent particles, moved to HSE06's gap, without excitons, local fields, phonons or spin–orbit coupling", "program": "dft", "known_error": "In our tests on 54 crystals with direct gaps over 1.2 eV, it missed the refractive index measured below the gap by 3% on average, while Abbe numbers were about a quarter too high, and absorption near the edge was often only half the measured."}, "notes": ["The onsets share the error of HSE06's gap. In our tests on 80 compounds of Cu or Ag, HSE06 missed the measured gap by 0.35 eV on average, and was usually too narrow.", "The remaining notes are on the crystal's structure and ground state.", "r²SCAN puts Cu's and Ag's filled d levels too high, so such a compound's gap is typically 0.6 to 1.1 eV too narrow, and can close."], "caution": "Some of these results are doubtful; see the notes after them.", "values": {"refractive_index_at_long_wavelengths": 2.67, "electronic_permittivity": 7.15, "refractive_index_at_589_nm": 2.95, "refractive_index_at_589_nm_by_polarisation": {"at 4° from a": 2.86, "along b": 2.92, "nearly perpendicular to the ab plane": 3.07}, "birefringence_at_long_wavelengths": 0.109, "birefringence_at_589_nm": 0.217, "abbe_number": null, "onset_of_direct_absorption_at_1_per_μm_eV": 1.86, "onset_above_band_gap_eV": 0.07, "onset_of_direct_absorption_at_10_per_μm_eV": 2.84, "direct_absorption_at_589_nm_per_μm": 2.0, "efficiency_of_an_ideal_solar_cell_0.5_μm_thick_by_direct_absorption_percent": 23.8}, "structure": {"cell": {"a": 7.673, "b": 7.729, "c": 6.656, "beta": 124.81}, "sites": [["Cu", "4b", 0, 0.2348, 0], ["Zn", "2a", 0.4852, 0, 0.4802], ["Si", "2a", 0.9982, 0, 0.4817], ["Se", "2a", 0.6319, 0, 0.2302], ["Se", "4b", 0.1196, 0.2372, 0.736], ["S", "2a", 0.1077, 0, 0.2445]], "relaxed_in": "r²SCAN", "starting_structure": "a calculated one from the Open Quantum Materials Database"}, "ground_state": {"method": "r²SCAN", "program": "dft", "energy_above_hull_meV_per_atom": 10, "magnetic_order": "none"}, "notes_on_the_results": {"notes": ["Every transition is moved up by 0.77 eV, which makes the least direct gap 1.78 eV, as in HSE06. That is also its band gap.", "The transition across r²SCAN's least direct gap, at Γ, is allowed: its Kane energy 2|p|²/m is 2.5 eV, as a mean over polarisations. That is summed over the 2 transitions within about 0.03 eV of the lowest.", "Some polarisation reaches 1 per μm at 1.81 eV, and at 2.16 eV all of them do, a spread of 0.35 eV.", "Up to 9 eV, the mean ε₂, smoothed, has peaks of 9.4 at 4.7 eV and 8.8 at 7.2 eV.", "Light of 589 nm lies above the direct gap, so the index there is the real part of a complex one, which we haven't tested and which can change fast with the wavelength. The mean index rises by 0.1362 from 656 to 486 nm, for an Abbe number of 14.3, which doesn't count, since the crystal absorbs at or near those wavelengths.", "Sunlight (AM1.5G) offers 20.1 mA/cm² above the band gap of 1.78 eV, of which a film 500 nm thick on a mirror, with no reflection at its front, absorbs 17.4. With only the radiative loss of a perfect absorber with that gap, a film's efficiency would be 23.8%."]}, "run_times": {"this_property": ["HSE06 single point with band energies (8 atoms, 100 k-points, bands at 4 k-points): 97 s on 16 vCPUs (AMD EPYC).", "r²SCAN single point with independent-particle optics, 2 runs (8 atoms, 5×5×5 k-mesh): 12 s (1 k-point for the optics, 12 empty bands) and 4.1 min (32 empty bands) on 4 vCPUs (AMD EPYC).", "Together these used 43 vCPU-minutes."]}}